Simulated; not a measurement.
{"title": "Dissociative adsorption, on bare Ag(111): AlMe₃ monomer dissociates at its bond to Me", "sort": "dissociative adsorption", "process": "Steps of this sort occur in chemical vapour and atomic layer deposition. These molecules and this surface are one of many combinations that were calculated for comparison, and need not be a working process.", "equation": "AlMe₃ → AlMe₂* + Me*", "notation": "A star marks what is bound to the surface. Me is methyl. AlMe₃ arrives as a monomer. Such compounds can form dimers or chains, and the energies leave out what it takes to part those.", "surface": "bare Ag(111)", "molecules": ["AlMe₃, trimethylaluminium (TMA)"], "series": [{"series": "on several surfaces: AlMe₃ monomer dissociates at its bond to Me", "what_changes": "the surface", "here": "bare Ag(111)"}], "method": {"slab": "The slab was cut from the bulk crystal, with 4 atomic layers. The lowest 2 are held at the bulk's places. The cell has r²SCAN+rVV10's own lattice constants. For this record DFT relaxed all but the 32 held atoms of the slab's 64 (Ag₆₄), in a periodic cell of 11.53 by 11.53 Å at 120° (1.15 nm²) that is 25 Å high.", "dft": "Plane-wave PAW DFT in our DFT code, with a cutoff of 510 eV (around which the plane waves fade out), a 4×4 mesh of k-points shifted from Γ by 0.5 and 0.5 of a step, Gaussian smearing of 0.2 eV and a dipole correction. Each gas is one molecule in a box, at the same cutoff. Structures were converged on r²SCAN+rVV10's own forces, to 0.03 eV/Å unless a doubt says otherwise, by our optimiser, in which a learned potential only chooses the next point. Each energy is then a single point with a search for lower electronic states, magnetic ones included. The values in rev-vdW-DF2 and RPBE are such single points on r²SCAN+rVV10's structures, and not those methods' own minima or saddles. RPBE has no dispersion term, so can put a state that dispersion binds, as it does a large adsorbed molecule, far too high. The values on a finer k-mesh are single points on the same structures.", "search": "Paths were searched with the potential PET-MAD (PET-MAD-S 1.6, learned from r²SCAN without spin), with D3(BJ) added. From 4 choices of reacting atoms it relaxed 196 poses with the bonds half made, tried to climb from 8 of them to saddles, and drove the bonds from 20 other starts, and found 20 paths, repeats included. The choices were of these sorts: over one Ag atom; with the molecule's Al brought to an Ag atom bonded to nine Ag, and its C to an Ag atom bonded to nine Ag. A second learned potential made 130 further searches for saddles and relaxed 200 poses of the adsorbed gas. The path that is given began as the second potential's proposal. 7 of the lowest paths were then tried in DFT. The record gives one that runs downhill from the gas if there is one, and otherwise the lowest, preferring those without side reactions. Each saddle has a negative curvature in DFT, and was followed down on both sides. A lower path, or another reaction altogether, may exist. Any barrier between the gas and the path's start wasn't searched for in DFT.", "zero_point_terms": "They are harmonic, from the vibrations of 15 atoms at and around the reacting bonds, with all the others held. Each is for r²SCAN+rVV10's own states, and needn't suit a method whose value is between others.", "warnings": "The optimiser's points go through the program's interface for dynamics, which can warn of a trajectory's energy whenever the search jumps to an unrelated structure. A real change of electronic state at a given structure shows against its single point, and is then listed as a doubt."}, "known_errors": ["This sort of step missed our check against measurements. Against 10 barriers from the gas to the dissociation of H₂, CH₄ and NH₃ on elemental metals, derived from experiments, r²SCAN+rVV10 was off by 0.34 eV on average (55% of their mean size), and too low in 9. Of 24 differences over 0.3 eV between those cases, r²SCAN+rVV10 had the right sign in 24, and was off by 0.26 eV (35%) on average. Most of the references are for a rigid face, where ours relaxes. That of H₂ on Ru is on the way in from the gas, where ours is a later saddle. No precursor was checked.", "In 97 random steps of this kind, searched with one potential, a second search with twice the tries found a path more than 0.1 eV lower, or one with no barrier, in 16, where barriers averaged 0.9 eV. Three slower ones hadn't ended, and neither search can find a mechanism that wasn't among its routes.", "On our structures, mostly of non-metals, VASP's single points repeated 133 of r²SCAN+rVV10's barriers to 0.008 eV on average (1% of their mean size), and 159 reaction energies to 0.012 eV (1%). A finer k-mesh moved such values by under 0.01 eV on average (under 1%), and by 0.17 eV at most.", "Energies are electronic ones, extrapolated to no smearing, with no zero-point, thermal or entropy terms and no spin–orbit coupling. They hold for this slab and coverage, and the slab's size wasn't varied for this case."], "reacting_bonds": {"site_and_mechanism": "with the molecule's Al brought to an Ag atom bonded to nine Ag, and its C to an Ag atom bonded to nine Ag", "bonds_to_break": ["Al65–C66"], "pairs_that_the_search_drew_together": ["Al65–Ag53", "C66–Ag52"]}, "outcome": "One saddle was found on the path.", "values": [{"quantity": "barrier", "definition": "The energy of the saddle less that of the path's start.", "eV": {"r²SCAN+rVV10": 0.85, "rev-vdW-DF2": 0.71, "RPBE": 0.72, "r²SCAN+rVV10 on a finer k-mesh": 0.85}, "agreement": "The slab's 2 methods with dispersion span 0.14 eV, or 16% of r²SCAN+rVV10's value.", "zero_point_term_to_add_eV": {"r²SCAN+rVV10": -0.01}}, {"quantity": "saddle's energy from the gas", "definition": "The energy of the saddle less that of the reactants apart. It's negative where the saddle lies below the gas's level.", "eV": {"r²SCAN+rVV10": -0.06, "rev-vdW-DF2": 0.08, "RPBE": 1.1, "r²SCAN+rVV10 on a finer k-mesh": -0.07}, "agreement": "The slab's 2 methods with dispersion disagree on the sign, and span 0.14 eV. RPBE, without dispersion, has the opposite sign to r²SCAN+rVV10.", "zero_point_term_to_add_eV": {"r²SCAN+rVV10": 0.0}}, {"quantity": "reverse barrier", "definition": "The energy of the saddle less that of the path's end.", "eV": {"r²SCAN+rVV10": 0.0, "rev-vdW-DF2": 0.01, "RPBE": 0.01, "r²SCAN+rVV10 on a finer k-mesh": 0.0}, "agreement": "The slab's 2 methods with dispersion span 0.01 eV.", "zero_point_term_to_add_eV": {"r²SCAN+rVV10": 0.0}}, {"quantity": "largest rise", "definition": "Each method's own largest rise from one state to a later one, between the reactants and the products, among the states that it calculated. In r²SCAN+rVV10 it's from the path's start to the saddle.", "eV": {"r²SCAN+rVV10": 0.85, "rev-vdW-DF2": 0.71, "RPBE": 1.1, "r²SCAN+rVV10 on a finer k-mesh": 0.85}, "agreement": "The slab's 2 methods with dispersion span 0.14 eV, or 16% of r²SCAN+rVV10's value.", "zero_point_term_to_add_eV": {"r²SCAN+rVV10": -0.01}}, {"quantity": "adsorption energy", "definition": "The energy of the path's start less that of the reactants apart. It's negative where the gas binds, before it reacts. Only places near the reacting sites were searched.", "eV": {"r²SCAN+rVV10": -0.92, "rev-vdW-DF2": -0.62, "RPBE": 0.39, "r²SCAN+rVV10 on a finer k-mesh": -0.92}, "agreement": "The slab's 2 methods with dispersion agree on the sign, and span 0.30 eV, or 33% of r²SCAN+rVV10's value. RPBE, without dispersion, has the opposite sign to r²SCAN+rVV10.", "zero_point_term_to_add_eV": {"r²SCAN+rVV10": 0.01}}, {"quantity": "reaction energy", "definition": "The energy of the path's end less that of the reactants apart. It's negative where the step releases energy. The product is the minimum in which this path ends, and may not be the lowest.", "eV": {"r²SCAN+rVV10": -0.07, "rev-vdW-DF2": 0.08, "RPBE": 1.1, "r²SCAN+rVV10 on a finer k-mesh": -0.07}, "agreement": "The slab's 2 methods with dispersion disagree on the sign, and span 0.15 eV. RPBE, without dispersion, has the opposite sign to r²SCAN+rVV10.", "zero_point_term_to_add_eV": {"r²SCAN+rVV10": 0.0}}], "rate_constants": {"about": "log₁₀ of rates in s⁻¹ over one saddle at one site, by harmonic transition-state theory. Each takes its method's energies, and r²SCAN+rVV10's quantum vibrations of the atoms that the zero-point terms cover, with those under 50 cm⁻¹ raised to that. The spread is that of the methods with dispersion. It isn't the whole error, since tunnelling, other paths, anharmonic motion and the other atoms' entropy are left out. None is given where a barrier is too low for the theory, or from a molecule that the method binds by under 3kT. They haven't been checked against measurements, and aren't rates of growth or etching.", "tables": [{"of": "From the gas over the saddle. It's for a free site and an ideal gas at 1 Torr, and holds while adsorbed molecules mostly desorb again. None is given where they would mostly fill the site.", "rates": [{"celsius": 100, "log10_per_second": {"r²SCAN+rVV10": 1.3, "rev-vdW-DF2": -0.7, "RPBE": -14.4}, "spread_in_decades": 2.0}, {"celsius": 200, "log10_per_second": {"r²SCAN+rVV10": 1.3, "rev-vdW-DF2": -0.3, "RPBE": -11.1}, "spread_in_decades": 1.6}, {"celsius": 300, "log10_per_second": {"r²SCAN+rVV10": 1.3, "rev-vdW-DF2": 0.0, "RPBE": -9.0}, "spread_in_decades": 1.3}, {"celsius": 400, "log10_per_second": {"r²SCAN+rVV10": 1.3, "rev-vdW-DF2": 0.2, "RPBE": -7.4}, "spread_in_decades": 1.1}]}, {"of": "From the path's start over the saddle. The molecule can desorb instead, so this doesn't rank gases by how readily they react.", "rates": [{"celsius": 100, "log10_per_second": {"r²SCAN+rVV10": 1.8, "rev-vdW-DF2": 3.8, "RPBE": null}, "spread_in_decades": 2.0}, {"celsius": 200, "log10_per_second": {"r²SCAN+rVV10": 4.3, "rev-vdW-DF2": 5.8, "RPBE": null}, "spread_in_decades": 1.5}, {"celsius": 300, "log10_per_second": {"r²SCAN+rVV10": 5.9, "rev-vdW-DF2": 7.2, "RPBE": null}, "spread_in_decades": 1.3}, {"celsius": 400, "log10_per_second": {"r²SCAN+rVV10": 7.0, "rev-vdW-DF2": 8.1, "RPBE": null}, "spread_in_decades": 1.1}]}]}, "notes": ["A separate search over sites and conformers found no product of this equation alone that lies more than 0.05 eV below this path's."], "states": {"about": "All of these are r²SCAN+rVV10's, unless a key names another method. An atom's number is its place in the cell, and a bonded neighbour is any atom within about 1.3 times the sum of the covalent radii, which at a saddle can be a mere contact. Energies count from the surface before the step, with any arriving gas far away. An imaginary wavenumber is from DFT's curvature along a direction that the optimiser's model gave, so its size is a lower limit. Where a molecule has no bound empty level, its LUMO is a state of its box. A d band's centre is taken from 10 eV below the Fermi level to 5 eV above. The dipole is the whole cell's, and is positive where its positive end is on top.", "in_order": [{"state": "the surface before the step", "is": "a minimum", "bonded_neighbours_Å": {"Ag52": "9 Ag at 2.87 to 2.88", "Ag53": "9 Ag at 2.87 to 2.88"}, "bader_charges_e": {"Ag52": -0.02, "Ag53": -0.02}, "work_function_eV": 4.51, "d_band_centres_from_the_fermi_level_eV": {"Ag52": -4.42, "Ag53": -4.42}, "dipole_e_Å": 0.0}, {"state": "the arriving gas", "is": "a molecule of AlC₃H₉", "lengths_Å": {"Al65–C66": 1.95}, "bonded_neighbours_Å": {"Al65": "C66 1.95, C70 1.95, C74 1.95", "C66": "H69 1.09, H68 1.09, H67 1.10, Al65 1.95"}, "bader_charges_e": {"Al65": 2.35, "C66": -0.75}, "homo_lumo_gap_eV": {"r²SCAN+rVV10": 5.74}}, {"state": "the path's start", "is": "a minimum", "energy_eV": -0.92, "lengths_Å": {"Al65–C66": 1.99, "Al65–Ag53": 2.94, "C66–Ag52": 2.97}, "bonded_neighbours_Å": {"Ag52": "9 Ag at 2.87 to 2.90, Al65 2.95", "Ag53": "9 Ag at 2.87 to 2.90, Al65 2.94", "Al65": "C66 1.99, C74 1.99, C70 1.99, Ag49 2.93, Ag53 2.94, Ag52 2.95", "C66": "H68 1.09, H69 1.09, H67 1.10, Al65 1.99"}, "bader_charges_e": {"Ag52": -0.04, "Ag53": -0.04, "Al65": 2.27, "C66": -0.73, "sum over the atoms from the gas": -0.02}, "work_function_eV": 4.45, "dipole_e_Å": 0.05, "other_bonds_since_the_reactants": "Ag49–Al65 and Ag52–Al65 formed"}, {"state": "the saddle", "is": "a saddle", "energy_eV": -0.06, "lengths_Å": {"Al65–C66": 3.17, "Al65–Ag53": 2.7, "C66–Ag52": 2.19}, "imaginary_wavenumber_per_cm": 45, "bonded_neighbours_Å": {"Ag52": "C66 2.19, 9 Ag at 2.90 to 3.01", "Ag53": "Al65 2.70, 9 Ag at 2.84 to 2.91", "Al65": "C70 1.97, C74 1.97, Ag53 2.70, Ag49 2.70, Ag54 2.96", "C66": "H68 1.09, H69 1.09, H67 1.09, Ag52 2.19"}, "bader_charges_e": {"Ag52": 0.08, "Ag53": -0.15, "Al65": 2.0, "C66": -0.25, "sum over the atoms from the gas": 0.25}, "work_function_eV": 4.38, "dipole_e_Å": 0.09, "other_bonds_since_the_reactants": "Ag49–Al65 and Ag54–Al65 formed"}, {"state": "the path's end", "is": "a minimum", "energy_eV": -0.07, "lengths_Å": {"Al65–C66": 3.42, "Al65–Ag53": 2.75, "C66–Ag52": 2.18}, "bonded_neighbours_Å": {"Ag52": "C66 2.18, 9 Ag at 2.89 to 2.98", "Ag53": "Al65 2.75, 9 Ag at 2.85 to 2.91", "Al65": "C74 1.97, C70 1.97, Ag53 2.75, Ag54 2.75, Ag49 2.75", "C66": "H68 1.09, H69 1.09, H67 1.09, Ag52 2.18"}, "bader_charges_e": {"Ag52": 0.08, "Ag53": -0.11, "Al65": 2.0, "C66": -0.23, "sum over the atoms from the gas": 0.26}, "work_function_eV": 4.39, "dipole_e_Å": 0.08, "other_bonds_since_the_reactants": "Ag49–Al65 and Ag54–Al65 formed"}]}, "structures": {"about": "Positions in Å of the reacting groups and the atoms that hold them, with the vacuum along +z. The slab is periodic in its plane, so two bonded atoms may be printed a cell apart. The minima and saddles are r²SCAN+rVV10's.", "the path's start": "Ag49 -0.01 6.66 13.07; Ag52 1.43 4.17 13.06; Ag53 2.87 6.66 13.07; Ag54 1.43 9.18 13.03; Al65 1.42 5.85 15.49; C66 1.29 3.93 16.02; H67 1.32 4.00 17.12; H68 2.11 3.27 15.73; H69 0.35 3.43 15.76; C70 -0.17 6.92 16.00; H71 -0.13 6.86 17.10; H72 -1.16 6.53 15.71; H73 -0.14 7.99 15.75; C74 3.15 6.70 16.00; H75 3.07 6.70 17.10; H76 4.05 6.14 15.75; H77 3.30 7.74 15.71", "the saddle": "Ag49 -0.01 6.68 13.01; Ag52 1.43 4.18 13.24; Ag53 2.88 6.68 13.00; Ag54 1.43 9.13 13.12; Al65 1.44 7.08 15.25; C66 1.45 3.91 15.41; H67 2.32 4.40 15.85; H68 1.51 2.84 15.62; H69 0.52 4.30 15.84; C70 -0.24 7.07 16.28; H71 -0.07 6.62 17.26; H72 -1.08 6.55 15.80; H73 -0.56 8.10 16.43; C74 3.12 7.13 16.27; H75 2.96 6.76 17.29; H76 3.94 6.57 15.82; H77 3.46 8.17 16.34", "the path's end": "Ag49 0.00 6.68 13.03; Ag52 1.43 4.17 13.21; Ag53 2.87 6.68 13.03; Ag54 1.43 9.15 13.10; Al65 1.44 7.43 15.25; C66 1.43 4.01 15.39; H67 2.32 4.51 15.77; H68 1.45 2.96 15.67; H69 0.52 4.47 15.77; C70 -0.25 7.37 16.27; H71 -0.07 6.96 17.27; H72 -1.05 6.79 15.79; H73 -0.63 8.39 16.38; C74 3.11 7.37 16.29; H75 2.94 6.91 17.26; H76 3.94 6.85 15.80; H77 3.45 8.40 16.46"}, "run_times": ["search for the step's paths with the learned potential PET-MAD and D3(BJ) (77 atoms): 2,529 s on 16 vCPUs (AMD EPYC).", "first guesses at the step's saddles with the learned potential PET-MAD and D3(BJ) (77 atoms): 206 s on 16 vCPUs (Intel Xeon).", "searches for saddles and their ends with a learned potential, and not DFT, 3 runs (77 atoms): 9 to 135 s each on one shared H100.", "turning groups about their bonds, with no energies: 2 s on 4 vCPUs (Intel Xeon).", "relaxations with a learned potential, and not DFT, 2 runs (77 atoms): 16 to 29 s each on one shared H100.", "checks of the proposed structures with the learned potential PET-MAD and D3(BJ), 2 runs (77 atoms): 18 to 73 s each on 8 vCPUs (AMD EPYC, Intel Xeon).", "r²SCAN+rVV10 relaxation in our DFT code, with the learned potential PET-MAD choosing the steps, 5 runs (64 to 77 atoms): 138 to 404 s each on 16 vCPUs (AMD EPYC).", "r²SCAN+rVV10 single point in our DFT code, with a search for lower electronic states, 8 runs (64 to 77 atoms): 687 to 2,249 s each on 16 vCPUs (AMD EPYC 9755, Intel Xeon).", "r²SCAN+rVV10 relaxation of a molecule in our DFT code, with the learned potential PET-MAD choosing the steps (13 atoms): 20 s on 8 vCPUs (AMD EPYC).", "r²SCAN+rVV10 single point of a molecule in our DFT code, with a search for lower electronic states, 2 runs (13 atoms): 33 to 43 s each on 8 vCPUs (AMD EPYC, Intel Xeon).", "r²SCAN+rVV10 search for saddles and their ends in our DFT code, with the learned potential PET-MAD choosing the steps (77 atoms): 9,704 s on 16 vCPUs (Intel Xeon).", "search for the lowest product with the learned potential PET-MAD and D3(BJ) (77 atoms): 247 s on 16 vCPUs (AMD EPYC).", "rev-vdW-DF2 single point of a molecule in our DFT code, with a search for lower electronic states (13 atoms): 16 s on 8 vCPUs (AMD EPYC).", "RPBE single point of a molecule in our DFT code, with a search for lower electronic states (13 atoms): 9 s on 8 vCPUs (AMD EPYC).", "rev-vdW-DF2 single point in our DFT code, with a search for lower electronic states (64 atoms): 1,574 s on 16 vCPUs (Intel Xeon).", "RPBE single point in our DFT code, with a search for lower electronic states (64 atoms): 265 s on 16 vCPUs (AMD EPYC).", "r²SCAN+rVV10 single point in our DFT code, with a search for lower electronic states (64 atoms): 423 s on 32 vCPUs (AMD EPYC).", "rev-vdW-DF2 single points on 3 structures in our DFT code, with a search for lower electronic states (77 atoms): 1,858 s on 16 vCPUs (Intel Xeon 6975P-C).", "RPBE single points on 3 structures in our DFT code, with a search for lower electronic states (77 atoms): 997 s on 16 vCPUs (AMD EPYC).", "r²SCAN+rVV10 single points on 3 structures in our DFT code, with a search for lower electronic states (77 atoms): 1,495 s on 32 vCPUs (AMD EPYC).", "r²SCAN+rVV10 force constants by finite differences in our DFT code, 4 runs (64 to 77 atoms): 1,624 to 13,399 s each on 16 vCPUs (Intel Xeon, Intel Xeon 6975P-C, Intel Xeon Platinum 8259CL, Intel Xeon Platinum 8488C).", "r²SCAN+rVV10 force constants by finite differences in our DFT code (13 atoms): 259 s on 8 vCPUs (AMD EPYC)."]}